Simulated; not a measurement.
{"formula": "BiCuOTe", "space_group": "P4/nmm", "property": "barrier to an ion's migration", "of": {"ion": "Cu", "charge": 1, "mechanism": "vacancy", "path": "the easiest"}, "method": {"name": "r²SCAN in a supercell, on paths from nudged elastic bands in the learned potential PET-MAD", "program": "The DFT code, with UPET 0.3.1 and ASE 3.30 for the paths", "known_error": "For vacancies of singly charged cations in eleven crystals in our tests, plain r²SCAN missed measured barriers by 0.1 eV on average, and at worst by 0.3 eV."}, "notes": ["The barrier is the least energy, above the lowest form of one isolated vacancy, at which the hops that were found join into an endless path. The energy to make the vacancy, its binding to other defects, and zero-point motion are left out.", "The potential's own figures and the size corrections come from structures that the learned potential PET-MAD relaxed and DFT didn't. The potential was trained on r²SCAN, and has no notion of charge.", "Each energy has its own size correction, for the strain between the defect and its periodic copies, which the potential finds in a cell of 320 atoms.", "The search follows a limited number of forms and hops, and can miss a lower path.", "Fixed settings of the search for hops, unless a run says otherwise: BFGS relaxes the defect's forms to 0.015 eV/Å or for 150 steps, whichever comes first. Each hop is first relaxed halfway along, in up to 5 of the roomiest ways past the atoms in between. Only hops that may bear on a barrier, and a few more, get a band, by one of those ways. Another way gets one only if its middle lies below that band's top, so a lower way can be missed. A band starts with 5 to 9 images between its ends, and has springs of 1 eV/Å² and the improved tangent. FIRE moves it to 0.3 eV/Å or for 25 steps, and then, with its top image climbing and looser limits for the others, to 0.04 eV/Å or for 80 steps. A band that passes a resting place is split there. A top image that hasn't settled is then moved on its own, by BFGS. A hop is given up if its ends relax to other places, if over 0.12 eV/Å is left on its top image, or if an atom jumps over 2.2 Å between images. In a larger cell BFGS relaxes each form and saddle to 0.01 eV/Å or for 110 steps, with a saddle kept from moving along its unstable mode, or along its band if none is found. It counts as lost there if its fastest atom's distance to one of its 4 nearest neighbours changes by over 0.3 Å. Any band still running 120 minutes into the search is stopped, and so is any relaxation at 180 minutes.", "Fixed settings of the denser bands in PET-MAD: up to 12 hops that still have no saddle, and may decide the easiest path or the barrier that was asked for, get such bands from two starts, and keep the lower. Those have 7 to 35 images between their ends, whatever number the run has set, and springs of 5 eV/Å². FIRE moves them whole for up to 250 steps, and only then do their top images climb, by BFGS. They are given up 220 minutes into the search, and in this potential the search's other two limits on time are 180 minutes longer than usual.", "Fixed settings of DFT's correction of a hop: it takes up to 10 quasi-Newton steps, which start from the potential's force constants and move no atom over 0.2 Å. They end once the next is predicted to change the energy by under 0.02 eV, or 0.06 after the last that is allowed, and that change is added. A saddle whose first forces reach 0.15 eV/Å (rms) is also tested by a step off it, if any step is left.", "The values leave out spin–orbit coupling.", "The remaining notes are on the crystal's structure and ground state.", "r²SCAN puts Cu's and Ag's filled d levels too high, so such a compound's gap is typically 0.6 to 1.1 eV too narrow, and can close."], "structure": {"origin_choice": 2, "cell": {"a": 4.026, "c": 9.644}, "sites": [["Bi", "2c", 0.25, 0.25, 0.3741], ["Cu", "2a", 0.75, 0.25, 0], ["O", "2b", 0.75, 0.25, 0.5], ["Te", "2c", 0.25, 0.25, 0.8219]], "relaxed_in": "r²SCAN", "starting_structure": "a calculated one from the Materials Project"}, "values": {"barrier_eV": 0.13, "path_crosses_the_crystal": "in the ab plane", "hops_calculated_in_DFT": [{"between": "two Cu sites", "length_Å": 2.85, "direction": "along ⟨110⟩", "saddle_above_the_lowest_form_eV": 0.13}], "neighbours_of_the_moving_ion": {"at_the_limiting_saddle": "3 Te at 2.53 to 2.60 Å, 1 Bi at 3.25 Å and 2 Cu at 2.47 to 2.84 Å", "nearest_other_atom_there": "Te at 3.66 Å", "nearest_Te_there_had_they_not_moved": "2.42 to 2.68 Å", "nearest_Te_when_it_is_on_its_lattice_site": "4 at 2.65 Å"}, "size_correction_in_the_barrier_eV": -0.02, "by_the_learned_potential_alone": {"barrier_eV": 0.22, "energies_along_the_limiting_hop_without_size_correction_eV": [0.0, 0.17, 0.24, 0.24, 0.24, 0.16, 0.0], "limiting_hop_bows_by_Å": 1.1}}, "ground_state": {"method": "r²SCAN", "program": "dft", "energy_above_hull_meV_per_atom": 24, "magnetic_order": "none"}, "notes_on_the_results": {"notes": ["The supercell has 64 atoms and repeats every 11.4 Å, with the crystal's lattice held. The vacancy is made by removing Cu⁺, against a uniform background charge, so no polaron goes with it. The crystal's gap is too narrow to tell whether the vacancy keeps that charge, or passes some of it to the bands.", "For the vacancy, DFT's energy is that of a structure which the potential relaxed and DFT didn't, since DFT's forces on it were already small.", "On the potential's vacancy and saddle, r²SCAN found forces of 0.06 eV/Å (rms). Relaxing the saddle in r²SCAN moved atoms by up to 0.05 Å. That took 1 step for the saddle.", "Of 2 candidate hops, the potential has a finished band for each. With no correction for the cell's size, it has the limiting hop's top at 0.24 eV. The lowest hop that this calculation left to the potential is one of 4.03 Å along a, with its top at 0.37 eV.", "No barrier is given for all three directions, since Cu's sites don't join up in all three directions by hops of up to 6.3 Å, the longest that the search follows.", "In the supercell the potential has 0.24 eV for the saddle that limits its own easiest path, and on the same structures, with no atom moved, a second potential, PET-OMat, has 0.18 eV.", "The remaining notes are on the crystal's structure and ground state.", "Spin–orbit coupling takes the ground state's density of states at the Fermi level from 0.00 to 0.04 per eV per atom."]}, "run_times": {"this_property": ["The learned potential PET-MAD, relaxations and nudged elastic bands for a vacancy's hops, then single points of the smaller cell in PET-OMat (63 atoms, at least 2 paths, minima and saddles relaxed again with 319 atoms): 2.3 min on 16 vCPUs (AMD EPYC).", "The learned potential PET-MAD, finite-difference Hessian to precondition DFT's steps, 2 runs (63 atoms): 64 to 65 s each on 4 vCPUs (AMD EPYC).", "r²SCAN single point, 3 runs (63 atoms, 75 k-points, charged cell): 58 s to 3.4 min each on 16 vCPUs (AMD EPYC), summing to 7.8 min.", "Together these used 2.8 vCPU-hours."]}}